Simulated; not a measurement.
{"film": "amorphous In–Ga–Zn oxide (In:Ga:Zn = 10:1:1)", "defect": "a doubly ionised oxygen vacancy", "series": "Oxygen vacancies in whole cells of amorphous In–Ga–Zn oxides, from film to film", "method": "Plane-wave PAW DFT in our DFT code, at the one k-point (¼, ¼, ¼) and at the film's own fixed lattice. r²SCAN found the structures, with the middle of a smooth cutoff at 330 eV in the searches and then at 540 eV. HSE06, DD-PBE0 and HISS are single points at those structures, at 510 eV. DD-PBE0 has 1/ε∞ = 0.25 of exact exchange, by the film's calculated ε∞, and HISS is a double range-separated hybrid. An even number of electrons was relaxed without spin, and then tested for a lower magnetic state in r²SCAN, but not in the hybrids. \"HSE06, relaxed\" has each structure converged again in HSE06. The search alone was at the k-point (½, ½, ½). A site is named by the metals about its O in the perfect film. A vacancy's site is the O's place that is left over when all O are matched to those by the least movement. The vacancy was relaxed at every O, and again with each near O halfway into it. Further starts came from a learned potential, which relaxed nine hard shakes at every O, and annealed the 16 lowest sites for 16 ps at up to 900 K. The neutral vacancy was relaxed at every O and about the lowest ionised forms, with metals drawn together, but had no anneal of its own, which may raise the level. A neutral form counts only if it keeps its electrons, though one that gives them to the conduction band may lie lower. A minimum or a hop wasn't kept if its atoms that move over 0.5 Å (16 or more, for a neutral form) form a chain across the cell, and so join their own images. A glass can relax for good when it's disturbed. So at low or limiting minima the defect was undone and the film relaxed, and any gain of over 0.05 eV was added back there, and at each minimum that is nearer to that film than to the first. That test can miss a gain, so a low site may still owe some of its depth to one. It can also find a gain that a form hadn't taken, which puts that form too high. A vacancy's O was put back in its own place and in other holes, 24 of them for the lowest sites. A minimum's chain across the cell was counted from the first film. But once the search had ended, up to two refused minima of charge +2 were tested further, if they lay over 0.05 eV under the lowest and had no chain as counted from a film that had relaxed for good. Each was kept if it stayed that low after more tests for a gain, and also after allowing for its change against plain vacancies in a cell four times as large. A gain that those tests found was also added back at any kept minimum that is nearer to its film than to every earlier one. The table's energies are r²SCAN single points at 540 eV on the search's structures. An O's lowest minimum may also be one that the search for hops came upon, and the low sites were searched hardest. The cell's lowest were relaxed again at 540 eV. A linear fit of ours, of the hybrids' energies to interatomic distances, then picked any further minima of charge +2 that a hybrid might put under the lowest, and up to three of those were converged too. One was passed over if it lay in another relaxed film, or if its own or a neighbour's undoing showed a gain in r²SCAN, or by that fit one of over half its depth in a hybrid. No value is the fit's. A formation energy has the Fermi level at the same method's conduction edge, with the atoms at rest, counts O from ½O₂ and H from ½H₂, and has Kumagai and Oba's correction for a charge's images, as the mean over the cell's converged structures at that charge. The level is the Fermi level at which the lowest forms that were found at the two charges tie, wherever they lie in the cell. It's counted from that edge, so one in the gap is negative. Lengths, charges and harmonic wavenumbers are r²SCAN's. In, Ga and Zn count as bonded to O within 2.65, 2.35 and 2.5 Å, and to H within 2.45, 2.2 and 2.25. A bond to O is broken or made if it passes that by 0.15 Å on both sides.", "film's_making": "The film is modelled by 7 cubic, periodic and stoichiometric cells of 177 atoms, with no surface and no hydrogen of their own. A learned potential cooled each from a melt, at 30 K/ps from 1,900 to 700 K, at no pressure. Most compositions were cooled more slowly, but those like this one then tend to crystallise. 1 more of this film's cells was dropped for beginning to crystallise. r²SCAN relaxed the cells to zero pressure, though a cube keeps a shear stress of about 1 GPa, and aged them: it put a vacancy (neutral, and +2) or a proton at each O, or a hydride beside each metal atom, relaxed, undid that and relaxed again, and kept any form that was over 0.04 eV lower with no O–O or metal–metal bond. A wider search can still find lower ones. A sputtered or ALD film isn't made so, and its structure may differ.", "known_errors": "In six cells of different compositions, r²SCAN's search for the ionised vacancy went on with more starts at every O, about 65% more hops and a longer anneal at 1,000 K, which lowered the lowest site in two, by 0.05 and 0.15 eV (2 and 10% of the long-range barrier). None of those cells was of lowered density. A minimum that is nearer to several relaxed films than to the first takes the greatest of their gains, which may be too much. At the search's own sites every method takes r²SCAN's gain, which the lowest has in about a third of the cells. Some of a site's depth in a hybrid may be a gain of the film's that r²SCAN lacks. The remaining tests were of defects at single sites in such films. Forms in five compositions were relaxed again in cells eight times as large, in r²SCAN at the lower cutoff and with no new search. Some bare vacancies then gave their electrons to the band, and fell by 0.4 to 1.5 eV (30% of r²SCAN's gap or more), so the small cell can hold forms that a film wouldn't. They were all three neutral ones whose filled level lay within 0.3 eV of the conduction edge, three of 13 from there to 0.7, and seven of nine at +1 within 0.6, but none of 13 deeper forms. With electrons kept at the defect, 39 levels moved by 0.05 eV (root mean square; 4% of that gap), and 81 formation energies by 0.06, but 20 others, in which more than five atoms move over 0.5 Å, by 0.18 (15%). At the same structures, 16 r²SCAN levels differed in VASP by 0.04 eV, and 40 formation energies by 0.07 (root mean squares; 3 and 5% of the gap). From each method's conduction edge, 29 levels lay on average 0.57 eV higher in r²SCAN than in the RPA with G₀W₀'s edge, and 0.40 higher in HSE06 (19 and 14% of G₀W₀'s gap). DD-PBE0's and HISS's differed from the RPA's by 2 and 5% of it (root mean squares), though their gaps are 17% wider.", "lab_check": "We found no measured thermodynamic level or formation energy of this defect in an amorphous film, so those and their trends with composition are unchecked. In crystalline ZnO, each method makes the vacancy deep, with no stable +1 charge, as is observed. Its filled level's depth there was 32% (1.0 eV) less than its absorption peak's energy in HSE06, which misses our bar of 0.8 eV, and 9 to 11% less in DD-PBE0 and HISS. With no bar set, 53 neutral vacancies' filled levels in amorphous InGaZnO₄ were compared with the mean optical depths of states in two sorts of transistor, which were put down to vacancies only by comparison with DFT. On average HSE06's were 17 and 31% too shallow, DD-PBE0's 36 and 13% too deep, and HISS's within 15%. HSE06's gap of amorphous InGaZnO₄ is 21% under measured ones, and DD-PBE0's and HISS's are 8 to 9% over.", "cell": {"name": "cell 4", "atoms": "In60 Ga6 Zn6 O105", "side_Å": 13.36, "film's_density_g/cm³": 6.57, "defects_per_cm³": "4e+20"}, "table_in_r²SCAN": {"columns": "the O that was taken out and its metals; after a plain relaxation, the O whose place is vacant, the furthest move of an atom in Å and the energy; and the energy of the lowest minimum that was found with the first O's place vacant. Energies are in eV, over the table's lowest.", "rows": ["72 In4 72 0.4 2.12 2.12", "73 In3 73 1.4 0.79 0.79", "74 In4 74 1.0 1.83 1.83", "75 In3Zn 75 0.7 2.82 2.82", "76 In4 76 0.7 1.91 1.91", "77 In3 77 0.8 1.30 1.03", "78 In4 78 0.3 0.85 0.22", "79 In3 79 1.3 1.86 1.66", "80 In4 80 1.4 0.66 0.66", "82 In4 82 0.8 1.89 1.81", "83 In3 80 1.5 0.66 0.67", "84 In2Ga 84 0.6 2.57 2.54", "85 In4 85 0.7 1.82 1.82", "86 In3 86 0.8 1.26 1.26", "87 InGaZn 87 0.7 3.40 3.35", "88 In3Ga 88 0.4 2.24 2.23", "89 In3Zn 89 0.9 1.79 1.47", "90 In4 90 0.5 1.89 1.89", "91 In4 91 0.4 1.91 1.87", "92 In4 92 0.7 1.87 1.87", "93 In4 93 0.6 1.92 1.92", "94 In2GaZn 94 0.6 2.09 2.09", "95 In3Zn 108 1.6 1.59 1.63", "96 In3Zn 96 0.6 1.57 1.08", "97 In3 133 2.5 0.07 1.25", "98 In2Ga 98 0.4 3.05 3.01", "99 In3 99 0.5 2.61 2.61", "100 In4 100 1.2 1.32 1.19", "101 In4 101 0.8 1.72 1.70", "102 In3Zn 102 0.6 2.00 1.80", "103 In2Ga 103 1.2 1.82 1.82", "104 In4 104 0.4 1.96 1.96", "105 In4 105 0.6 1.39 1.39", "106 In3 106 1.6 0.90 0.86", "107 In3Zn 107 0.8 2.06 2.06", "108 In3Zn 108 1.4 1.59 1.59", "109 In2Zn 109 0.7 1.66 1.66", "110 In3 110 0.7 1.60 0.98", "111 In4 111 0.4 2.72 2.72", "112 In2Ga 112 1.0 2.49 1.85", "113 In3Ga 113 0.5 1.07 0.78", "114 In2Ga 114 1.2 1.44 1.44", "115 In4 115 1.6 2.03 2.03", "116 In4 116 0.7 1.29 1.29", "117 In3 117 1.0 1.68 1.64", "118 In2Ga 108 2.2 1.59 2.30", "119 In4 119 0.3 2.26 2.26", "120 In3Ga 120 1.1 2.46 2.46", "121 In3 121 0.4 1.31 1.23", "122 In3Zn 122 0.4 2.96 2.96", "123 In4 123 1.3 1.15 1.15", "124 In3 124 0.5 1.69 1.69", "125 In2Zn2 125 1.0 1.30 1.24", "126 In4 73 1.6 0.87 1.32", "127 In3Zn 127 1.1 2.07 1.89", "128 In4 128 0.8 1.60 1.60", "129 InGa2 129 1.1 1.86 1.82", "130 In2Ga 130 1.2 2.20 2.17", "131 In4 131 0.9 2.35 2.35", "132 In2Ga 132 1.1 1.55 0.50", "133 In4 133 1.1 0.07 0.00", "134 In3Zn 134 1.2 1.52 1.52", "135 In3Zn 135 0.6 2.67 2.43", "136 InGaZn 136 1.0 2.08 2.08", "137 In2Ga 137 1.2 2.10 2.10", "138 In3Ga 138 0.9 1.62 1.62", "139 In3Zn 139 1.2 1.92 1.92", "140 In4 140 0.4 1.86 1.49", "141 In4 141 1.0 1.87 1.87", "142 In3 142 0.7 1.97 1.97", "143 In4 143 1.0 2.23 2.23", "144 In3Zn 144 0.5 0.83 0.32", "145 In2GaZn 133 2.4 0.07 1.81", "146 In4 146 0.7 1.89 1.89", "147 In2GaZn 132 2.7 1.55 none", "148 In3 148 1.0 1.24 1.24", "149 In3 149 0.4 1.57 1.24", "150 In3Zn 150 1.1 2.11 2.04", "151 In2Zn 151 1.1 1.48 1.48", "152 In3Ga 152 0.8 2.00 2.00", "153 In4 153 0.3 2.00 2.00", "154 In2Ga 133 2.2 0.60 1.43", "155 In3 155 0.6 1.84 1.84", "156 In4 156 1.1 1.05 0.81", "157 In2Ga 116 2.9 1.29 none", "158 In3Zn 172 1.6 1.41 1.98", "159 In4 159 1.4 0.87 0.87", "160 In4 160 1.1 2.18 2.18", "161 In2Ga 161 0.8 2.33 2.03", "162 In3 162 0.6 1.74 1.74", "163 In3Zn 163 0.6 2.32 1.61", "164 In4 164 0.6 2.73 2.73", "165 In4 78 2.6 0.76 1.72", "166 In4 166 1.6 1.92 1.92", "167 In2Ga 167 1.1 1.52 1.48", "168 In2Zn 145 1.9 2.07 2.33", "169 In3 169 0.9 1.24 0.72", "170 In3 170 1.1 1.50 1.29", "171 In4 171 1.0 1.26 1.26", "172 In4 172 0.9 1.30 1.30", "173 In3 78 2.6 0.85 1.87", "174 In3 117 2.2 1.93 none", "175 In4 175 0.8 2.03 1.94", "176 In4 176 0.7 2.02 1.49"], "after_a_plain_relaxation": {"mean_eV": 1.71, "standard_deviation_eV": 0.62, "mean_by_metals_eV": {"In2GaZn": "1.24 at 3 sites", "In3": "1.41 at 21 sites", "In4": "1.68 at 39 sites", "In2Zn": "1.74 at 3 sites", "In3Ga": "1.88 at 5 sites", "In2Ga": "1.89 at 13 sites", "In3Zn": "1.95 at 16 sites"}}}, "O_whose_plain_relaxation_failed_or_spanned_the_cell": {"In4": 1}, "cell's_gap_eV": {"r²SCAN": 1.03, "HSE06": 2.08, "DD-PBE0": 2.76, "HISS": 2.98, "HSE06, relaxed": 2.14}, "lowest_at_charge_+2": [{"site": "O 133 (In4)", "its_metals_in_the_perfect_film_(and_how_many_O_each_has)": "In at 2.15 Å (6 O), In at 2.15 Å (5 O), In at 2.21 Å (5 O), In at 2.26 Å (6 O)", "film's_change": {"furthest_move": "O by 0.94 Å", "move_over_0.5_Å": "4 O, 3 In and 1 Ga", "bonds_broken": "2 In–O, 1 Ga–O and 1 Zn–O", "bonds_made": "6 In–O"}, "formation_energy_eV": {"r²SCAN": 0.99, "HSE06": 1.07, "DD-PBE0": 1.69, "HISS": 2.02, "HSE06, relaxed": 1.15}}, {"site": "O 133 (In4)", "its_metals_in_the_perfect_film_(and_how_many_O_each_has)": "In at 2.15 Å (6 O), In at 2.15 Å (5 O), In at 2.21 Å (5 O), In at 2.26 Å (6 O)", "film's_change": {"furthest_move": "O by 1.07 Å", "move_over_0.5_Å": "3 O and 1 In", "bonds_broken": "1 In–O and 1 Zn–O", "bonds_made": "3 In–O"}, "formation_energy_eV": {"r²SCAN": 1.06}, "notes": ["Here or in a minimum beside it the film itself has relaxed for good, for which 0.21 eV, from the search, was added to every method's energy."]}, {"site": "O 133 (In4)", "its_metals_in_the_perfect_film_(and_how_many_O_each_has)": "In at 2.15 Å (6 O), In at 2.15 Å (5 O), In at 2.21 Å (5 O), In at 2.26 Å (6 O)", "film's_change": {"furthest_move": "O by 1.74 Å", "move_over_0.5_Å": "3 O and 1 In", "bonds_broken": "2 In–O and 1 Zn–O", "bonds_made": "4 In–O and 1 Ga–O"}, "formation_energy_eV": {"r²SCAN": 1.12}, "notes": ["Here or in a minimum beside it the film itself has relaxed for good, for which 0.21 eV, from the search, was added to every method's energy."]}], "lowest_at_charge_0,_from_239_starts": [{"site": "O 170 (In3)", "trapped_electrons": {"of_the_highest_filled_level": "In with 4 O has 22% (and gains 0.61 e), In with 5 O has 5% (and gains 0.11 e)", "closest_of_those_metals": "In–In at 3.07 Å, against 3.14 in the perfect film"}, "film's_change": {"furthest_move": "O by 1.47 Å", "move_over_0.5_Å": "5 O and 3 In", "bonds_broken": "3 In–O", "bonds_made": "4 In–O"}, "formation_energy_eV": {"r²SCAN": 2.48, "HSE06": 2.35, "DD-PBE0": 2.41, "HISS": 2.93, "HSE06, relaxed": 2.32}, "notes": ["Here, in r²SCAN, HSE06 and HISS, the highest filled level lies over the conduction edge or within 0.3 eV of it, so in a larger cell the band may take its electrons."]}, {"site": "O 83 (In3)", "trapped_electrons": {"of_the_highest_filled_level": "In with 4 O has 28% (and gains 0.75 e), In with 4 O has 10% (and gains 0.27 e)", "closest_of_those_metals": "In–In at 2.99 Å, against 3.34 in the perfect film"}, "film's_change": {"furthest_move": "In by 1.02 Å", "move_over_0.5_Å": "3 In and 1 O", "bonds_broken": "4 In–O", "bonds_made": "3 In–O"}, "atoms_within_3.5_Å_xyz": "In -1.04 0.95 -1.04; In 1.81 0.06 -1.02; O 2.34 0.00 1.09; O -0.27 2.71 0.26; O -2.54 1.12 0.59; O 0.27 -2.02 2.13; In -1.15 2.07 2.01; O 1.41 -1.49 -2.44; Ga 2.11 -1.73 1.72; O 1.75 2.03 -1.86", "formation_energy_eV": {"r²SCAN": 2.69, "HSE06": 2.42, "DD-PBE0": 2.45, "HISS": 2.77, "HSE06, relaxed": 2.42}, "notes": ["Here, in r²SCAN, the highest filled level lies over the conduction edge or within 0.3 eV of it, so in a larger cell the band may take its electrons."]}, {"site": "O 142 (In3)", "trapped_electrons": {"of_the_highest_filled_level": "In with 4 O has 19% (and gains 0.60 e), In with 5 O has 17% (and gains 0.46 e)", "closest_of_those_metals": "In–In at 2.93 Å, against 3.48 in the perfect film"}, "film's_change": {"furthest_move": "In by 0.34 Å"}, "atoms_within_3.5_Å_xyz": "In -1.01 -1.13 -0.79; In -0.47 0.04 1.85; O -0.60 2.23 0.74; In -0.59 2.02 -1.29; O 0.73 -1.49 -2.13; O -2.08 0.96 -2.11; O 2.39 1.88 0.78; O 1.45 -0.13 2.78; O -0.19 -3.20 -0.14; O 1.20 1.98 -2.33; Zn 1.61 0.04 -2.88; O -3.13 -1.17 -0.19", "formation_energy_eV": {"r²SCAN": 2.75, "HSE06": 2.56, "DD-PBE0": 2.58, "HISS": 3.0, "HSE06, relaxed": 2.56}}, {"site": "O 117 (In3)", "trapped_electrons": {"of_the_highest_filled_level": "In with 3 O has 25% (and gains 0.76 e), In with 5 O has 10% (and gains 0.31 e)", "closest_of_those_metals": "In–In at 3.00 Å, against 3.71 in the perfect film"}, "film's_change": {"furthest_move": "In by 0.64 Å", "move_over_0.5_Å": "1 In", "bonds_made": "1 In–O"}, "formation_energy_eV": {"r²SCAN": 2.77, "HSE06": 2.6, "DD-PBE0": 2.62, "HISS": 3.08, "HSE06, relaxed": 2.59}}], "level_(+2/0)_from_the_conduction_edge_eV": {"r²SCAN": 0.75, "HSE06": 0.64, "DD-PBE0": 0.36, "HISS": 0.37, "HSE06, relaxed": 0.59}, "methods_agree_on_its_sign": true, "notes": ["The defect was undone at 48 minima of charge +2, and gains of up to 0.43 eV were added back at 50 of all 406."], "run_times": ["rough r²SCAN relaxations of a search, in our DFT code, 74 runs (176 atoms): 48 to 660 s each on 8 vCPUs (AMD EPYC).", "relaxations with a learned potential, and not DFT, 2 runs (176 atoms): 50 to 88 s each on one shared H100.", "rough r²SCAN relaxations of a search, in our DFT code, 53 runs (176 to 177 atoms): 8 to 60 s each on one H200.", "anneals by molecular dynamics, and relaxations with a learned potential, and not DFT, 2 runs (176 atoms): 326 to 371 s each on one shared H100.", "r²SCAN single points at the search's sites, with the search for lower states, in our DFT code, 7 runs (176 atoms): 21 to 118 s each on one H200.", "r²SCAN relaxation and single point, in our DFT code, 11 runs (176 to 177 atoms): 12 to 24 s each on one H200.", "single points in HSE06, DD-PBE0, HISS, with the search for lower states, in our DFT code, 19 runs (176 to 177 atoms): 39 to 59 s each on one H200.", "HSE06 relaxation and single point, in our DFT code, 11 runs (176 to 177 atoms): 22 to 32 s each on one H200.", "single points in r²SCAN, HSE06, DD-PBE0, HISS, with the search for lower states, in our DFT code (177 atoms): 141 s on one H200.", "single points in HSE06, with the search for lower states, in our DFT code (177 atoms): 43 s on one H200.", "the whole cell's rough r²SCAN force constants, by finite differences, in our DFT code, 12 runs (176 atoms): 133 to 180 s each on one H200.", "r²SCAN saddle search and single point, in our DFT code, 8 runs (176 atoms): 14 to 20 s each on one H200.", "HSE06 saddle search and single point, in our DFT code, 7 runs (176 atoms): 30 to 63 s each on one H200.", "the molecule O₂ in each method, in our DFT code (2 atoms): 82 s on one H200."]}